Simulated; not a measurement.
{"formula": "La3Co2Sn4", "space_group": "C2/m", "property": "orbital make-up of the electronic states", "method": {"name": "r²SCAN, with Löwdin's projections of the states", "program": "our DFT code", "known_error": "In our tests on 61 crystals, our DFT code and VASP agreed within 0.05 eV on a centre and 1 point on a share nine times in ten, but another choice of orbitals often changes a share by 10 to 60% of itself, and typically moves a centre by 0.1 eV, or by 0.3 for an early metal's d and 0.7 for a metal's p."}, "notes": ["Our DFT code projects the states on free atoms' orbitals, made orthogonal by Löwdin's method, and our own script averages over energy, so counts and shares are approximate.", "A shell's centre is the mean energy of the middle 80% of its filled states, over all its element's atoms, and its marks are the means around their 10% and 90% points. Its count includes its share of the bonds, so a formally empty shell has one too.", "Energies are from the Fermi level, and states are counted down to −12 eV, or −17 for La 5d, Sn 5s and Sn 5p. A shell may have gaps between its marks, so its centre is a mean and needn't be a level. Weight in a distant band can pull a mark far out, and the centre too.", "Densities of states are of both spins, and are converged to about 5%, except beside narrow peaks and in dips. Those at the Fermi level are averaged over about 0.1 eV, so beside a steep edge they take in its tail.", "The rest of the states lies in shells that aren't named, such as most elements' outer s, or in no orbital, as between the atoms. Most metals' empty p shells aren't projected on, so their neighbours' counts and shares take in part of that weight.", "The d shell of La is wide enough to take in part of the neighbours' states, so its weight in the filled states and at the Fermi level can be too high.", "The f shell of La is empty in the free atom, so its count is mixed in from other states, and its weight in the filled states and at the Fermi level depends much on the projection.", "These states are calculated without spin–orbit coupling, which would split Sn 5p.", "The remaining notes are on the crystal's structure and ground state.", "r²SCAN puts the magnetic metals Cr, Fe and Co too low in energy beside many of their compounds, so one that has been made can seem unstable, most of all where that element is among its competing phases.", "r²SCAN can give a metal moments that are too large, or that the real one lacks, and can choose the wrong order."], "caution": "The crystal's structure or ground state is in some doubt; see the notes after the results.", "structure": {"cell": {"a": 11.72, "b": 4.623, "c": 8.931, "beta": 105.94}, "sites": [["La", "2a", 0, 0, 0], ["La", "4i", 0.3726, 0, 0.313], ["Co", "4i", 0.3044, 0, 0.628], ["Sn", "4i", 0.0986, 0, 0.3962], ["Sn", "4i", 0.2916, 0, 0.9173]], "relaxed_in": "r²SCAN", "starting_structure": "a calculated one from the Alexandria database"}, "values": {"filled_shells": {"La 5d": {"electrons_per_atom": 2.3, "centre_eV": -2.03, "lower_mark_eV": -6.6, "upper_mark_eV": -0.3}, "La 4f": {"electrons_per_atom": 0.1, "centre_eV": -1.5, "lower_mark_eV": -4.4, "upper_mark_eV": -0.2}, "Co 3d": {"electrons_per_atom": 7.7, "centre_eV": -2.29, "lower_mark_eV": -3.6, "upper_mark_eV": -0.8}, "Sn 5s": {"electrons_per_atom": 1.4, "centre_eV": -7.48, "lower_mark_eV": -8.7, "upper_mark_eV": -4.2}, "Sn 5p": {"electrons_per_atom": 2.9, "centre_eV": -2.32, "lower_mark_eV": -4.7, "upper_mark_eV": -0.8}}, "states_at_the_fermi_level_per_eV_per_atom": 0.51, "mean_states_per_eV_per_atom_in_ranges_from_the_fermi_level": {"−1.5 to 0 eV": 0.81, "−0.3 to 0 eV": 0.64, "0 to 0.3 eV": 0.49, "0 to 1.5 eV": 0.63}, "shares_at_the_fermi_level_percent": {"La 5d": 42, "Co 3d": 27, "Sn 5p": 20, "La 4f": 5, "Sn 5s": 1, "the rest": 6}, "states_at_the_fermi_level_per_eV_per_atom_of_its_element": {"La 5d": 0.64, "La 4f": 0.069, "Co 3d": 0.62, "Sn 5s": 0.016, "Sn 5p": 0.23}}, "ground_state": {"method": "r²SCAN", "program": "our DFT code", "energy_above_hull_meV_per_atom": 75, "magnetic_order": "antiferromagnetic"}, "notes_on_the_results": {"notes": ["Within 1.5 eV of the Fermi level the density of states, per eV and atom and averaged over about 0.1 eV, is highest (1.16) at the lower end of that range. Within 1.5 eV of the Fermi level it is lowest (0.47) at +0.10 eV.", "The remaining notes are on the crystal's structure and ground state.", "In its magnetic order, a distortion shifts atoms by up to 0.03 Å, which is averaged out in the structure that is given."]}, "run_times": {"this_property": ["Our DFT code, r²SCAN single point with density of states (18 atoms, 120 k-points, 792-point k-mesh for the density of states, spin-polarised): 4.5 min on 16 vCPUs (AMD EPYC)."]}}